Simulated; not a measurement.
{"formula": "Mo4N3", "space_group": "Imm2", "property": "optical response and colour of a metal", "method": {"name": "r²SCAN", "program": "dft", "known_error": "In our tests on 21 metals, its reflectance near 633 nm missed the measured one by 4 percentage points in the median, but by 19 to 28 in copper, TiN and AuAl₂, and in an earlier test by 38 in VN."}, "notes": ["The spectrum is that of independent particles, without local fields or spin–orbit coupling. The free electrons' damping isn't calculated, but taken as 0.1 eV. The transitions between bands are smeared by 0.1 eV, and their lifetimes, which would smooth peaks and dips, are left out.", "A reflectance is a flat surface's at normal incidence, and the colour is that of its mirror reflection in daylight. They and ε are means over polarisations. The film is free-standing and has that mean ε, and the sunlight is AM1.5G. The sphere is far smaller than the wavelength, and a value for a range is a mean over photon energy.", "The lowest plasmon is taken as the first energy at which ε₁ rises through zero with an ε₂ under 2, or under 5 if that zero is sharp. The strongest peak of energy loss can lie far higher. Over 8 eV ε₁ often grazes zero, so the plasmon can be many eV wide, and another zero could have counted. Its energy hasn't been tested against measurement."], "structure": {"cell": {"a": 2.855, "b": 7.098, "c": 7.493}, "sites": [["Mo", "2a", 0, 0, 0], ["Mo", "2a", 0, 0, 0.3491], ["Mo", "4d", 0, 0.2039, 0.672], ["N", "2b", 0, 0.5, 0.0621], ["N", "4d", 0, 0.2999, 0.3863]], "relaxed_in": "r²SCAN", "starting_structure": "a calculated one from the Open Quantum Materials Database"}, "values": {"unscreened_plasma_energy_of_free_electrons_eV": 4.24, "least_unscreened_plasma_energy_over_polarisations_eV": 3.1, "polarisation_of_plasmon_and_onset": "along b", "lowest_plasmon_eV": 13.41, "interband_onset_eV": null, "reflectance_percent": {"450 nm": 50, "550 nm": 54, "633 nm": 55, "650 nm": 56}, "permittivity_at_633_nm": {"ε1": 3.5, "ε2": 26}, "interband_ε2": {"0.5 eV": 81, "0.75 eV": 41, "1 eV": 43, "1.25 eV": 34, "1.5 eV": 26, "2 eV": 25, "3 eV": 18, "5 eV": 13}, "colour_CIELAB": {"L*": 78, "a*": -1, "b*": 4, "C*": 4}, "sunlight_absorbed_by_an_opaque_piece_percent": 41, "daylight_through_a_10_nm_film_percent": 18, "width_of_hyperbolic_range_eV": 0.0, "absorption_of_a_small_sphere_in_water_um2_per_um3": {"400 to 700 nm": 12, "700 to 1350 nm": 4.1}, "mean_interband_ε2_from_800_to_2500_nm": 41}, "ground_state": {"method": "r²SCAN", "program": "dft", "energy_above_hull_meV_per_atom": 4, "magnetic_order": "none"}, "notes_on_the_results": {"notes": ["The free electrons' plasma energy is 4.24 eV (4.7 along a, 4.7 along b and 3.1 along c). The plasmon is given for light polarised along b, where the crystal conducts best. That polarisation's ε₁ first rises through zero at 1.78 eV, but with an ε₂ of 20 that is too damped to count as a plasmon. The lowest zero that is sharp, or has little loss, is the plasmon at 13.41 eV.", "For light polarised along b, the ε₂ of the transitions between bands is already over 1 at 0.3 eV, the lowest energy that is looked at, so no onset is given. A clear window, in which it stays under 1 just above the plasmon, is looked for only where the plasmon lies under 5 eV.", "At 633 nm, depending on the polarisation, it reflects 54% along a, 53% along b and 60% along c, a contrast of 7 points.", "The absorption of a small sphere of it in water has no strong, clear peak between 0.5 and 5 eV, but rises to 37 μm² per μm³ by 5 eV. The sphere's plasmon needs ε₁ near −3.5 and a small ε₂.", "From 0.74 eV to 1.91 eV, ε₁ is negative for one polarisation and positive for another, and that is the widest of several such stretches. But to count as hyperbolic it has to be larger in size than ε₂ in both, and no such range is 0.05 eV wide. Within that stretch it comes nearest at 1.20 eV, where ε is −5.4 + 44i along a, −23 + 35i along b and 23 + 32i along c."]}, "run_times": {"this_property": ["r²SCAN single point with independent-particle optics (7 atoms, 864 k-points, 46 empty bands): 43 min on 4 vCPUs (AMD EPYC)."]}}